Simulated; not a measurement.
{"formula": "C7H5FeNO5", "space_group": "P2_1/c", "property": "magnetic ground state among collinear orders", "method": {"name": "r²SCAN+rVV10", "program": "dft", "known_error": "On insulators without a U in our tests, it told rightly whether a magnet has a net moment or is an antiferromagnet in 124 of 135, missed measured ordered moments by 0.4 μB on average, and gave an order to 9 of 22 that really have none. Its competing phases and elements may have used any of our builds. Put on one zero, their energies agreed within 0.13 meV per atom in nine of ten, but about one magnetic run in fifty ended in another state."}, "notes": ["The moments are spins alone, and a site's is that within a sphere whose radius is about 0.4 of its atom's shortest bond.", "A label such as O1 counts that element's sites, in the structure's order.", "Without a U, the gap in r²SCAN+rVV10 of a compound with moments on an open d shell can be several times too narrow."], "caution": "Some of these results are doubtful; see the notes after them.", "structure": {"cell": {"a": 8.42, "b": 10.546, "c": 8.175, "beta": 94.33}, "sites": [["N", "4e", 0.1429, 0.0659, 0.2974], ["H", "4e", 0.0119, 0.738, 0.9075], ["H", "4e", 0.0195, 0.5356, 0.6141], ["H", "4e", 0.2655, 0.6868, 0.0806], ["H", "4e", 0.4494, 0.6399, 0.8538], ["H", "4e", 0.4831, 0.663, 0.6742], ["Fe", "4e", 0.3662, 0.0778, 0.1996], ["C", "4e", 0.0116, 0.6816, 0.018], ["C", "4e", 0.0082, 0.0289, 0.2154], ["C", "4e", 0.1333, 0.1409, 0.4301], ["C", "4e", 0.1408, 0.5732, 0.2484], ["C", "4e", 0.1507, 0.6515, 0.1112], ["C", "4e", 0.2818, 0.5445, 0.3631], ["C", "4e", 0.2891, 0.1782, 0.5129], ["O", "4e", 0.2642, 0.0374, 0.9729], ["O", "4e", 0.2918, 0.2339, 0.6488], ["O", "4e", 0.4073, 0.6074, 0.3477], ["O", "4e", 0.4127, 0.6169, 0.7416], ["O", "4e", 0.4133, 0.1486, 0.4408]], "relaxed_in": "r²SCAN+rVV10", "starting_structure": "a measured one from the Crystallography Open Database"}, "values": {"magnetic_order": "ferromagnetic", "kind_of_order_is_decided_in_this_method": true, "net_moment_μB_per_formula_unit": 4.0, "magnetisation_T": 0.26, "site_moments_μB": {"Fe": 3.51, "O1": 0.04, "O3": 0.04, "O5": 0.05}, "list_of_orders": [{"order": "parallel spins", "energy_meV_per_magnetic_atom": 0}, {"order": "spins opposed in all of the Fe–Fe pairs at 4.42 Å, none at 5.47 Å and none at 6.95 Å", "energy_meV_per_magnetic_atom": 2.4}, {"order": "spins opposed in none of the Fe–Fe pairs at 4.42 Å, none at 5.47 Å and all at 6.95 Å", "energy_meV_per_magnetic_atom": 2.4}, {"order": "spins opposed in all of the Fe–Fe pairs at 4.42 Å, none at 5.47 Å and all at 6.95 Å", "energy_meV_per_magnetic_atom": 2.5}]}, "ground_state": {"method": "r²SCAN+rVV10", "program": "dft", "energy_above_hull_meV_per_atom": 179}, "notes_on_the_results": {"notes": ["By their coarse meshes of k-points, the list's energies can be several meV off.", "Its volume ends 10% smaller than in the measured structure from which it began.", "This is the lowest state found from 14 collinear starts. The list's distances and energies, per Fe, are from rougher runs with fewer k-points, on the structure relaxed from parallel spins. With the full k-points, and relaxed only where that promised a gain, the best other state lies 2.4 meV per Fe higher. The list leaves out further states, from +8.7 up."]}}